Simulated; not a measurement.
{"property": "binding of a point defect to a dislocation", "host": "GaSb", "host_structure": "zinc-blende", "dislocation": "90° Shockley partial", "burgers_vector": "1/6⟨112⟩, 2.50 Å long", "line": "⟨110⟩", "glide_plane": "{111}", "core": "Ga core", "form": "glide set, with the double-period reconstruction", "defect": "Cr in place of Ga", "series": ["Substitutes for Ga, and its vacancy, at the 90° Shockley partial (Ga core; double period) in GaSb, by defect", "Cr in place of Ga at the dislocations of GaSb, by dislocation"], "definition": "The defect's energy in the perfect crystal less that at its best place found at the core, each over the same cell without it, so that a positive value means attraction. The defect is defined by the atoms added and removed, and may take any shape. The main value has the Fermi level at the middle of each method's own gap, and on each side the charge that HSE06 makes stable there, among those found. The cores' own bands keep their filling.", "cell": "A periodic cell of 576 atoms, 17.3 Å long along the line, has two straight dislocations of opposite sign, joined by a ribbon of intrinsic stacking fault. Each lies 21 Å from the nearest other, and the cell was strained to cancel its mean stress, except along the line. The two cores are chemically unlike, and can carry opposite charges, which shifts each one's electrostatic potential. One dislocation takes the defect.", "method": "Plane-wave PAW DFT in our DFT code, at 0 K, with no vibrations or spin–orbit coupling. Every run has a cutoff of 330 eV (the middle of its fade, and below the program's default for many elements), with our DFT code's larger frozen core for Sb, and Gaussian smearing of 0.01 eV. r²SCAN relaxed the structures, at its own lattice. The values in HSE06 and a dielectric-dependent r²SCAN hybrid (6.4% exact exchange, which is 1/ε∞ in r²SCAN) are single points on those. Each supercell's energy follows our DFT code's search for lower electronic states, magnetic ones included. The reference is a perfect supercell of 576 atoms with the same length along the line. Forces are under 0.02 eV/Å, at the k-point (¼, ¼, ¼). Charged cells have Kumagai and Oba's correction, with r²SCAN's static permittivity (a mean of 16.8), and the two cells are aligned by the potential at the atoms farthest from the cores. A charge counts only where our own test finds its carriers bound to the defect, and not spread through the cell or along a core. A carrier that only a hybrid's own relaxation would trap is missed.", "search": "At the core the learned potential PET-OMat made 64 relaxations, from unlike sites and from random leaps. At each charge of the main search another learned potential relaxed 44 starts. DFT relaxed 15 structures: the lowest of those and some sites picked for their strain or bonding, and at other charges its own lowest and some with a bond opened. The perfect crystal was searched likewise, with 9 in DFT.", "known_errors": "This kind of calculation missed its small check against measurements. In Si, r²SCAN binds neutral O 44% and neutral B 90% more strongly than measured, and neutral Au 53% more weakly, though measurements average over sites. A weaker check of sites, mostly against images of nitride alloys, passed with 9 of 10: in eight cases in GaN, AlN and diamond (four from one experiment) r²SCAN puts the solute on the observed side of the core, as its size alone would, and in GaN it picks the dislocation that gathers more Al, but not the one that gathers more Mg. Binding energies in other hosts, and the charge levels, are unchecked. In 15 repeats, a cell with 1.8 times the atoms changed r²SCAN's binding by 0.025 eV (3%) on average, and by up to 0.08 eV (20%) for a charged dopant in GaAs. In 5, a longer line changed it by 0.016 eV (1%) on average. In 29 random cases, two searches from different seeds, one twice as wide and neither with exchanges of atoms, gave main values within 0.05 eV in 25. For a vacancy and an interstitial in SiC they differed by 0.6 and 0.7 eV (19 and 66%). In 6 cases the energy at some charge differed by over 0.1 eV, so the other charges and the levels are less sure. On 67 bindings in 14 semiconductors, r²SCAN in VASP differed by 0.024 eV (2%) on average, and at most by 0.18 eV (43%), for Cu in InP. That leaves out five in which VASP ended in another spin state, and those in which it gave no value. In 58 tests of r²SCAN, PBEsol and RPBE on small cells, these settings gave forces within 0.5% of those at 600 eV with the default cores.", "doubts": ["A charged defect's binding here includes the electrostatic potential of a charged line, which depends on the distance to the other core, and in a real crystal on its screening.", "Some of these results are doubtful; see the notes after them."], "charge": {"at_the_core": -1, "in_the_perfect_crystal": -1}, "binding_energy_eV": {"r²SCAN": 0.44, "HSE06": 0.47, "dielectric-dependent r²SCAN hybrid": 0.46}, "agreement": "All find attraction. They span 0.03 eV, or 7% of their mean size.", "by_charge": {"+1": {"r²SCAN at the core": "4 Sb + 1 Ga at 2.74–3.13 Å, 4.0 μB", "r²SCAN in the perfect crystal": "4 Sb at 2.66 Å, 2.0 μB", "binding_eV": {"r²SCAN": 0.59, "HSE06": 1.03}}, "0": {"r²SCAN at the core": "4 Sb at 2.68–2.74 Å, 3.0 μB", "r²SCAN in the perfect crystal": "4 Sb at 2.65–2.67 Å, 3.0 μB", "binding_eV": {"r²SCAN": 0.49, "HSE06": 0.59}}, "−1": {"r²SCAN at the core": "4 Sb at 2.68–2.74 Å, 4.0 μB", "r²SCAN in the perfect crystal": "4 Sb at 2.67 Å, 4.0 μB", "binding_eV": {"r²SCAN": 0.44, "HSE06": 0.47}}, "−2": {"r²SCAN at the core": "not calculated", "r²SCAN in the perfect crystal": "4 Sb at 2.65 Å, 5.0 μB, and metastable, as freeing carriers to a band gains 0.19 eV"}}, "charge_levels": {"about": "Transitions between the charges that count, in eV above the perfect crystal's valence edge, so with no shallow, hydrogen-like ones. HSE06 has only the charges that r²SCAN makes stable, or nearly so, in or near its gap, at the core or in the crystal. The core's are given only within the window in which the clean core stays neutral, as judged by the clean array's bands and by opening a bond to trap two carriers.", "r²SCAN": {"crystal's_gap": 0.42, "in_the_perfect_crystal": {"+1/0": 0.01, "0/−1": 0.23}, "window": [0.07, 0.37], "at_the_core": {"+1/0": 0.11, "0/−1": 0.28}, "binding_eV_with_the_Fermi_level_at_the_window's_ends": [0.53, 0.44]}, "HSE06": {"crystal's_gap": 0.78, "in_the_perfect_crystal": {"0/−1": 0.17}, "window": [0.1, 0.68], "at_the_core": {"+1/−1": 0.35}, "binding_eV_with_the_Fermi_level_at_the_window's_ends": [0.89, 0.47]}}, "by_place": {"about": "r²SCAN's binding at each unlike place that it relaxed, with the charge 0 there and in the perfect crystal.", "columns": ["x from the core's middle (Å)", "y", "the clean site's volume (% over the crystal's)", "nearest atoms", "binding (eV)"], "rows": [[-0.1, -3.2, 6.4, "4 Sb at 2.68–2.74 Å", 0.49], [0.0, -3.2, 5.2, "4 Sb at 2.68–2.77 Å", 0.43], [2.6, 0.1, -0.6, "1 Ga + 4 Sb at 2.51–3.11 Å", 0.36], [-2.7, 0.1, -1.6, "1 Ga + 3 Sb at 2.52–2.73 Å", 0.32], [-0.9, 0.2, -4.4, "1 Ga + 3 Sb at 2.57–2.72 Å", 0.32], [10.0, -10.5, 0.1, "4 Sb at 2.66–2.67 Å", 0.05, "between the dislocations"], [2.5, 3.7, -5.5, "4 Sb at 2.62–2.64 Å", -0.03]]}, "structures_in_r²SCAN": {"about": "Of the main states. Atoms are given in Å from the guest, with z along the line, and at the core y normal to {111}. The crystal's nearest neighbours are 2.66 Å apart. A Löwdin charge depends on its basis, and suits only a comparison of the two places.", "clean_core": {"period_ang": 8.67, "in_8.67_ang_of_line": {"rings_of_3_4_5_or_7_atoms": {"5": 4, "7": 8}, "atoms_without_their_four_usual_neighbours": {"Ga bonded to 1 Ga and 3 Sb": 4}}, "shortest_and_longest_bonds_ang": {"Ga–Sb": [2.61, 2.79], "Ga–Ga": [2.49, 2.5]}, "least_and_greatest_bond_angle_deg": [91, 135]}, "at_the_core": {"ang_from_the_core's_middle": 3.3, "side": "away from the extra half-plane (stretched)", "clean_site's_Voronoi_volume_percent_over_the_crystal's": 6.4, "clean_site's_neighbours": {"Sb": 4}, "electron's_potential_energy_at_the_clean_site_over_the_far_atoms'_eV": 0.1, "nearest_atoms": "4 Sb at 2.68–2.74 Å", "ang_off_its_site": 0.15, "host_atoms_that_moved_over_0.3_bonds": 0, "Lowdin_charge_e": 0.74, "moment_added_to_the_cell_muB": 4.0, "guest's_Hirshfeld_moment_muB": 3.88, "charge_correction_eV": 0.04, "atoms": ["Cr 0.00 0.00 0.00", "Sb -0.85 2.48 -0.57", "Sb -2.55 -0.90 0.12", "Sb 1.51 -0.85 -2.12", "Sb 1.50 -1.03 2.04", "Ga 0.82 3.48 1.27", "Ga 0.34 -0.10 4.23", "Ga -2.45 -3.58 0.07", "Ga 1.42 -3.54 -2.14", "Ga -3.85 -0.11 -2.09", "Ga 0.36 -0.06 -4.38", "Ga -3.87 -0.09 2.27", "Ga 1.44 -3.67 2.18", "Ga 4.08 -0.11 -2.15", "Ga 4.07 -0.18 2.18", "Sb 0.88 2.51 3.85", "Ga -3.23 3.42 0.06", "Ga 3.14 3.54 0.31", "Ga -0.74 3.60 -3.00"]}, "in_the_perfect_crystal": {"nearest_atoms": "4 Sb at 2.67 Å", "ang_off_its_site": 0.01, "host_atoms_that_moved_over_0.3_bonds": 0, "Lowdin_charge_e": 0.75, "moment_added_to_the_cell_muB": 4.0, "guest's_Hirshfeld_moment_muB": 3.79, "charge_correction_eV": 0.04, "atoms": ["Cr 0.00 0.00 0.00", "Sb 1.24 -0.98 -2.15", "Sb -0.05 2.66 0.10", "Sb 1.33 -0.84 2.15", "Sb -2.53 -0.85 -0.08", "Ga -1.24 3.53 -2.10", "Ga 3.71 -0.04 -2.15", "Ga 1.28 -3.48 2.17", "Ga -3.74 0.00 2.11", "Ga 0.02 -0.04 -4.30", "Ga 2.45 3.53 0.04", "Ga -2.51 -3.49 -0.02", "Ga 0.05 0.00 4.31", "Ga -3.83 -0.01 -2.19", "Ga 1.28 -3.59 -2.22", "Ga 3.81 -0.01 2.23", "Ga -1.27 3.61 2.21"]}}, "notes_on_the_results": {"doubts": ["Our DFT code warned of gap_may_close in HSE06 and the dielectric-dependent r²SCAN hybrid."]}, "run_times": ["r²SCAN relaxation of the host alone in the dipole's cell, with a search for lower electronic states, in our DFT code (576 atoms): 64 s on one H100.", "a search of a defect's sites and shapes, with the learned potential PET-OMat, 2 runs (576 atoms): 149 to 194 s each on 16 vCPUs (AMD EPYC, Intel Xeon).", "r²SCAN relaxation of the defect in the dipole's cell, with a search for lower electronic states, in our DFT code, 15 runs (576 atoms): 110 to 204 s each on one H100.", "relaxations with a learned potential, and not DFT, 7 runs (576 atoms): 3 to 8 s each on one shared H100.", "r²SCAN relaxation of the host after the guest has left, in the dipole's cell, with a search for lower electronic states, in our DFT code (576 atoms): 76 s on one H100.", "HSE06 single point of the defect in the dipole's cell, with a search for lower electronic states, in our DFT code, 3 runs (576 atoms): 361 to 482 s each on one H100.", "HSE06 single point of the host alone in the dipole's cell, with a search for lower electronic states, in our DFT code (576 atoms): 132 s on one H100.", "r²SCAN relaxation of carriers that the clean core traps, in the dipole's cell, with a search for lower electronic states, in our DFT code, 2 runs (576 atoms): 65 to 146 s each on one H100.", "HSE06 single point of carriers that the clean core traps, in the dipole's cell, with a search for lower electronic states, in our DFT code (576 atoms): 147 s on one H100.", "dielectric-dependent r²SCAN hybrid single point of the defect in the dipole's cell, with a search for lower electronic states, in our DFT code (576 atoms): 562 s on one H100.", "dielectric-dependent r²SCAN hybrid single point of the host alone in the dipole's cell, with a search for lower electronic states, in our DFT code (576 atoms): 180 s on one H100.", "r²SCAN relaxation of the host alone in the perfect supercell, with a search for lower electronic states, in our DFT code (576 atoms): 57 s on one H100.", "r²SCAN relaxation of the defect in the perfect supercell, with a search for lower electronic states, in our DFT code, 9 runs (576 atoms): 101 to 221 s each on one H100.", "HSE06 single point of the defect in the perfect supercell, with a search for lower electronic states, in our DFT code, 4 runs (576 atoms): 277 to 471 s each on one H100.", "HSE06 single point of the host alone in the perfect supercell, with a search for lower electronic states, in our DFT code (576 atoms): 136 s on one H100.", "dielectric-dependent r²SCAN hybrid single point of the defect in the perfect supercell, with a search for lower electronic states, in our DFT code (576 atoms): 412 s on one H100.", "dielectric-dependent r²SCAN hybrid single point of the host alone in the perfect supercell, with a search for lower electronic states, in our DFT code (576 atoms): 161 s on one H100."]}